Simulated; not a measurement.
{"formula": "Sc4C3", "space_group": "I-43d", "property": "point defect", "of": {"defect": "Dy on Sc's site"}, "method": {"name": "HSE06 supercell at one k-point, with the atoms held where r²SCAN left them after a search in PBEsol, and corrected for its size, with the 4f electrons of Dy held in the core, as many as Dy³⁺ has", "program": "VASP 6.6.1, with our DFT code for the band gap and the permittivities, and pydefect 0.10.1 for the correction", "known_error": "This sort of defect wasn't checked systematically, but donors' levels deeper than 0.1 eV were 0.3 eV from measured ones on average, and anion vacancies' 0.5 eV; any level at which the 4f shell of Dy gains or loses an electron is missing, and so is any charge that needs one."}, "notes": ["VASP then ran HSE06 on one of the defect's structures and on the perfect cell, with the atoms held. Those are the states that were stable in r²SCAN or might become so, and the hybrid hasn't tested any other charge. The valence-band top is the perfect cell's highest level, moved by r²SCAN's step from its k-point to the true top, and the gap of 1.0 eV is HSE06's by our DFT code.", "The 4f electrons of Dy are held in the core, so any band edge, level or trapping that they would bring is left out.", "An electron that might trap itself beside it wasn't sought. Only the nearest neighbours are listed, so longer bonds may be left out.", "The remaining notes are on the crystal's structure and ground state.", "In an intermetallic compound, boride, carbide or silicide of a transition metal, the gap in r²SCAN can be too wide as well as too narrow."], "values": {"host_band_gap_eV": 1.01, "stable_charges": [0], "transition_levels": []}, "structure": {"cell": {"a": 7.203}, "sites": [["Sc", "16c", 0.0491, 0.0491, 0.0491], ["C", "12a", 0.375, 0, 0.25]], "relaxed_in": "r²SCAN", "starting_structure": "a calculated one from the Materials Project"}, "ground_state": {"method": "r²SCAN", "program": "our DFT code", "energy_above_hull_meV_per_atom": 0, "magnetic_order": "none"}, "notes_on_the_results": {"notes": ["Charges from +2 to −2 were calculated, in a supercell of 56 atoms whose images lie 10.2 Å apart. There, at one mean-value k-point, away from Γ, VASP relaxed 15 defect structures with PBEsol, and then, with r²SCAN, the best at each charge that the defect held. A relaxation stops, often at its first step in the second functional, once it is predicted to gain under 4 meV more in the first or 8 meV in the second, and that gain is counted. One that runs out of steps may have up to 50 meV left. The size correction (after Kumagai and Oba) uses a static permittivity of 52.", "The defect is neutral at every Fermi level, with no level found in the gap. No positive state was found to be stable in the gap. No negative state was found to be stable in the gap.", "Counting from the valence-band top, the study from r²SCAN's energies, in the same gap, has no level in the gap.", "At a charge of 0, it has 6 C at 2.36 to 2.80 Å, where Sc had 6 C at 2.25 to 2.78 Å."]}, "run_times": {"this_property": ["Our DFT code, r²SCAN single point (14 atoms, 4×4×4 k-mesh): 8 s on 4 vCPUs (AMD EPYC).", "Our DFT code, HSE06 single point with band energies (14 atoms, 5×5×5 k-mesh, bands at 2 k-points): 63 s on 16 vCPUs (AMD EPYC).", "Our DFT code, r²SCAN single point with band energies (14 atoms, 5×5×5 k-mesh, bands at 4 k-points): 8 s on 4 vCPUs (AMD EPYC).", "Our DFT code, r²SCAN DFPT Γ-point phonons, permittivity and Born charges with their ground state (14 atoms, 6×6×6 k-mesh, 10×10×10 k-mesh for the density and further k-points of its own for the field's response): 57 s on 16 vCPUs (AMD EPYC).", "pydefect, finite-size charge corrections, 15 runs: 2 to 3 s each on 4 vCPUs (AMD EPYC), summing to 37 s.", "Its runs, timed or not, include those on the perfect crystal, and the semilocal search for the defect's structures."]}}